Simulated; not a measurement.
{"formula": "La(CN2)Cl", "space_group": "P2_1/m", "property": "point defect", "of": {"defect": "Cl on N's site", "site": ["N", "2e", 0.1225, 0.25, 0.881]}, "method": {"name": "DD-RSH-CAM supercell at one k-point, with the atoms held where r²SCAN left them after a search in PBEsol, and corrected for its size", "program": "VASP 6.6.1, with our DFT code for the band gap and the permittivities, and pydefect 0.10.1 for the correction"}, "notes": ["Only the nearest neighbours are listed, so longer bonds may be left out.", "The remaining notes are on the crystal's structure and ground state.", "The gap in r²SCAN is typically 20 to 30% too narrow, by our tests."], "caution": "Some of these results are doubtful; see the notes after them.", "structure": {"cell": {"a": 5.338, "b": 4.035, "c": 7.589, "beta": 100.43}, "sites": [["La", "2e", 0.1781, 0.25, 0.236], ["C", "2e", 0.3466, 0.25, 0.8588], ["N", "2e", 0.1225, 0.25, 0.881], ["N", "2e", 0.5676, 0.25, 0.841], ["Cl", "2e", 0.7445, 0.25, 0.4567]], "relaxed_in": "r²SCAN", "starting_structure": "a measured one from the Crystallography Open Database"}, "values": {"host_band_gap_eV": 5.56, "stable_charges": null, "transition_levels": [{"charges": "+2/0", "above_valence_band_eV": null, "below_conduction_band_eV": null}, {"charges": "0/-2", "above_valence_band_eV": 4.45, "below_conduction_band_eV": 1.11}, {"charges": "-2/-4", "above_valence_band_eV": 4.79, "below_conduction_band_eV": 0.77}]}, "ground_state": {"method": "r²SCAN", "program": "our DFT code", "energy_above_hull_meV_per_atom": 0, "magnetic_order": "none"}, "notes_on_the_results": {"notes": ["Charges from +2 to −4 were calculated, in a supercell of 60 atoms whose images lie 9.7 Å apart. There, at one mean-value k-point, away from Γ, VASP relaxed 27 defect structures with PBEsol, and then, with r²SCAN, the best at each charge that the defect held. A relaxation stops, often at its first step in the second functional, once it is predicted to gain under 4 meV more in the first or 8 meV in the second, and that gain is counted. One that runs out of steps may have up to 50 meV left. The size correction (after Kumagai and Oba) uses a static permittivity of 11.7 to 17.7 by axis. Of two sites it is on the one that is lowest at a charge of +2, by 0.11 eV in PBEsol. Its other charges were started only there, and on another site its levels may differ.", "VASP then ran DD-RSH-CAM on seven of the defect's structures and on the perfect cell, with the atoms held. Those are the states that were stable in r²SCAN or might become so, and the hybrid hasn't tested any other charge. The valence-band top is the perfect cell's highest level, moved by r²SCAN's step from its k-point to the true top, and the gap of 5.6 eV is DD-RSH-CAM's by our DFT code. DD-RSH-CAM's share of exact exchange falls from 100% at short range to 23% at long range, which is the inverse of the crystal's electronic permittivity, and is half way between at 0.4 Å.", "The study in r²SCAN has these doubts. At a charge of +2, but for the move of the valence-band top to HSE06's, holes are bound hardly more deeply than in the perfect crystal, if at all, and may lie on the host. So that charge isn't counted. Whether a charge more positive than 0 is stable isn't known, since that turns on an energy that this method can't give. The hybrid ran only on its structures, so a level beside a charge of +2 isn't settled here either.", "As the Fermi level rises through the gap, the defect's charge seems to go from +2 to 0, then −2, then −4. (+2/0) isn't settled, and came out 1.31 eV above the valence-band top and 4.25 eV below the conduction-band bottom. It takes more than one electron at once (negative U), and there the charge +1 lies 0.51 eV higher. (0/−2) lies 4.45 eV above the valence-band top and 1.11 eV below the conduction-band bottom. It takes more than one electron at once (negative U), and there the charge −1 lies 0.52 eV higher. (−2/−4) lies 4.79 eV above the valence-band top and 0.77 eV below the conduction-band bottom. It takes more than one electron at once, but there the charge −3 lies 0.03 eV higher, so near that a negative U isn't shown.", "Counting from the valence-band top, the study from r²SCAN's energies, in HSE06's gap of 4.7 eV, has (+2/0) at 0.78 eV; (0/−2) at 3.65 eV; (−2/−4) at 4.18 eV. That puts (+2/0) 3.88 eV, (0/−2) 1.01 eV and (−2/−4) 0.48 eV below HSE06's conduction-band bottom. Not all of that study's levels are settled.", "At a charge of +2, it has 1 C at 1.59 Å, where N had 1 C at 1.24 Å. At a charge of 0, it has 1 C at 2.54 Å, 3 La at 2.73 to 2.85 Å and 2 N at 2.83 to 2.93 Å, where N had 1 C at 1.24 Å, 2 N at 2.45 to 2.92 Å and 3 La at 2.63 to 2.66 Å, and one C atom has moved 1.5 Å away from the defect's site. At a charge of −2, it has 1 C at 2.72 Å, 3 La at 2.75 to 2.84 Å, 4 N at 2.80 to 3.22 Å and 2 Cl at 3.30 Å, where N had 1 C at 1.24 Å, 4 N at 2.45 to 3.15 Å, 3 La at 2.63 to 2.66 Å and 2 Cl at 3.44 Å, and one C atom has moved 1.7 Å away from the defect's site. At a charge of −4, it has 1 C at 2.64 Å, 3 La at 2.75 to 2.86 Å, 2 N at 3.03 to 3.06 Å and 2 Cl at 3.18 Å, where N had 1 C at 1.24 Å, 2 N at 2.45 to 2.92 Å and 3 La at 2.63 to 2.66 Å, and lies 0.3 Å off the site, and one C atom has moved 1.8 Å away from the defect's site.", "At a charge of +2, DD-RSH-CAM leaves a force of 1.3 eV/Å, net of any in the perfect cell, on an atom, so that state might gain up to some tenths of an eV by relaxing.", "Much of the conduction-band bottom lies on La, whose 4f levels r²SCAN misplaces, so the defect's levels are less sure than usual."], "on_the_method": {"known_error": "This sort of defect wasn't checked systematically, but donors' levels deeper than 0.1 eV were 0.4 eV from measured ones on average, and anion vacancies' 0.2 eV."}}, "run_times": {"this_property": ["Our DFT code, r²SCAN DFPT permittivity and Born charges with their ground state (10 atoms, 60 k-points, further k-points of its own for the field's response): 17 s on 16 vCPUs (AMD EPYC).", "Our DFT code, RPA@r²SCAN dielectric matrix at one q-point with its ground state (10 atoms, 4 k-points, 671 empty bands, 150 eV screening cutoff): 20 s on 16 vCPUs (Intel Xeon).", "Our DFT code, DD-RSH-CAM single point (10 atoms, 36 k-points): 46 s on 16 vCPUs (Intel Xeon).", "Our DFT code, DD-RSH-CAM's screened stand-in single point with band energies (10 atoms, 36 k-points, bands at 3 k-points): 41 s on 16 vCPUs (Intel Xeon).", "Our DFT code, r²SCAN single point (10 atoms, 60 k-points): 7 s on 4 vCPUs (Intel Xeon 6975P-C).", "Our DFT code, HSE06 single point with band energies (10 atoms, 36 k-points, bands at 3 k-points): 48 s on 16 vCPUs (Intel Xeon).", "Our DFT code, r²SCAN single point with band energies (10 atoms, 120 k-points, bands at 4 k-points): 4 s on 4 vCPUs (AMD EPYC).", "Our DFT code, r²SCAN DFPT Γ-point phonons, permittivity and Born charges with their ground state (10 atoms, 60 k-points, further k-points of its own for the field's response): 21 s on 16 vCPUs (AMD EPYC).", "pydefect, finite-size charge corrections, 40 runs: 2 to 4 s each on 4 vCPUs, summing to 1.7 min.", "Its runs, timed or not, include those on the perfect crystal, and the semilocal search for the defect's structures."]}}